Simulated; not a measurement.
{"formula": "MnTiO3", "space_group": "Pnma", "property": "relaxed structure and formation energy", "method": {"name": "r²SCAN+U (U = 1.7 eV on Mn and 1.4 eV on Ti)", "program": "dft", "known_error": "On oxides and halides with a U in our tests, it missed measured formation enthalpies by 0.03 eV per atom and volumes by 1% on average. Its competing phases and elements may have used any of our builds. Put on one zero, their energies agreed within 0.13 meV per atom in nine of ten, but about one magnetic run in fifty ended in another state."}, "notes": ["The hull is built from a list of measured and predicted phases of these elements, in the same method. Most of those were relaxed by a learned potential and then loosely by DFT, which in a few left the potential's cell as it was.", "The energies of the metals with a U, and of O₂, F₂ and Cl₂, each have a shift that is fitted to measured formation enthalpies.", "A label such as O1 counts that element's sites, in the structure's order.", "The formation energy is relative to Mn's fitted energy, Ti's fitted energy and O₂'s fitted energy.", "A real form can lie above another if it is made at high pressure or temperature. DFT can also misrank two forms, as r²SCAN puts rutile above anatase, and hcp Co above bcc.", "In our tests on oxides of divalent Mn or Ni, the gap in r²SCAN with a U was mostly too narrow, by up to 1.8 eV.", "r²SCAN+U can choose the wrong magnetic order, or give one to a crystal that really has none."], "caution": "Some of these results are doubtful; see the notes after them.", "structure": {"cell": {"a": 5.35, "b": 7.494, "c": 5.158}, "sites": [["Mn", "4c", 0.0527, 0.25, 0.4874], ["Ti", "4a", 0, 0, 0], ["O", "4c", 0.4545, 0.25, 0.6146], ["O", "8d", 0.1946, 0.5602, 0.6904]], "relaxed_in": "r²SCAN+U (U = 1.7 eV on Mn and 1.4 eV on Ti)", "before_relaxation": {"source": "a calculated one from the Materials Project", "space_group": "Pnma", "cell": {"a": 5.398, "b": 7.561, "c": 5.206}, "sites": [["Mn", "4c", 0.0524, 0.25, 0.4876], ["Ti", "4a", 0, 0, 0], ["O", "4c", 0.4564, 0.25, 0.6117], ["O", "8d", 0.1946, 0.5586, 0.6905]]}}, "values": {"formation_energy_eV_per_atom": -2.789, "energy_above_hull_meV_per_atom": 51, "band_gap_eV": 2.02, "gap_is_direct": false, "least_direct_gap_eV": 2.1, "density_g_per_cm3": 4.84, "volume_Å3_per_atom": 10.34, "magnetic_order": "antiferromagnetic", "kind_of_order_is_decided_in_this_method": true, "net_moment_μB_per_formula_unit": 0.0, "dimensions_of_bonding": 3, "is_polar": false, "nearest_neighbours_Å": {"Ti–O": 1.96, "Mn–O": 2.12}, "neighbours": {"Mn": "8 O at 2.12 to 2.66 Å [1 more O at 3.15 Å]", "Ti": "6 O (4 at 1.96 and 2 at 1.98 Å) [TiO₆ octahedron]", "O1": "2 Ti at 1.98 Å and 2 Mn at 2.12 and 2.25 Å", "O2": "2 Ti at 1.96 Å and 3 Mn (1 at 2.15, 1 at 2.49 and 1 at 2.66 Å)"}, "shortest_distances_of_other_pairs_Å": {"Mn–Ti": 3.04, "Mn–Mn": 3.63, "Ti–Ti": 3.72}, "lowest_mixture_of_other_formulas": [{"formula": "MnTi2O5", "space_group": "Cmcm", "share_of_atoms": 0.533, "formation_energy_eV_per_atom": -2.997, "structure_is_by_analogy": true}, {"formula": "Mn2TiO4", "space_group": "P4_322", "share_of_atoms": 0.467, "formation_energy_eV_per_atom": -2.591, "structure_is_from": "the Materials Project"}], "energy_above_that_mixture_meV_per_atom": 18}, "measured": ["Measured on MnTiO3 (R-3): density 4.604 g/cm³ (X-ray density).", "Measured on MnTiO3 (pyrophanite, R-3): density 4.605 g/cm³ (X-ray density).", "Measured on MnTiO3 (pyrophanite, R-3): density 4.54 g/cm³.", "Measured on MnTiO3 (R-3): formation enthalpy -1358.5 kJ/mol (298 K).", "Measured on MnTiO3 (R-3): formation enthalpy -1354 kJ/mol (298 K).", "Measured on TiMnO3 (R-3): volume 10.89 Å³/atom (diffraction)."], "notes_on_the_results": {"notes": ["A learned potential took the relaxation's first steps, and DFT finished it. Its relaxation looked for no distortion of lower symmetry, except any that an order of spins or orbitals brings. A separate calculation of its harmonic phonons, in the same method, gave an imaginary mode. That may mean that the crystal would distort at 0 K, but in a metal or a magnet it can also be only an error of that calculation. These values are for the structure as given.", "Through its 8 O, Mn shares faces with 2 Ti, edges with 4 Mn and 4 Ti, and corners with 6 Mn and 2 Ti. Through its 6 O, Ti shares faces with 2 Mn, edges with 4 Mn, and corners with 2 Mn and 6 Ti (Ti–O–Ti 142 to 143°).", "The crystal lies 51 meV per atom above another structure of this formula, a measured one (COD 9007384) in space group R-3. That structure has a formation energy of −2.840 eV per atom and 10.9 Å³ per atom, and is listed with 10 atoms in its primitive cell. On its own mesh of k-points, that structure's gap is 2.7 eV in r²SCAN+U (a full calculation may find another magnetic order, and a gap that differs by about 1 eV).", "The relaxed crystal is itself among the listed phases, one from the Materials Project, and the Materials Project or the COD lists a sample in its space group.", "Occupations of the d shells' natural orbitals, out of 1 for each spin, with U = 1.7 eV on Mn and 1.4 eV on Ti: Mn, majority 1.00 × 2, 0.99 × 3 and minority 0.08, 0.07, 0.04 × 2, 0.03; Ti, 0.30, 0.29, 0.18, 0.17, 0.16 in both spins.", "The band gap is indirect, from a point near k = (0.1, 0.38, 0.42) to Γ. The least direct gap lies at the zone-boundary point k = (0.5, 0, 0.5). Here k is in the reciprocal axes of the conventional cell."]}, "run_times": {"relaxation_and_ground_state": ["r²SCAN+U single point, 11 runs (20 atoms, spin-polarised): from 8 s (54 k-points, light settings) to 44 s (200 k-points) on 4 vCPUs, summing to 3.4 min.", "r²SCAN+U single point, 8 runs (40 atoms, spin-polarised, light settings): from 13 s (3×3×3 k-mesh) to 16 s (32 k-points) on 16 vCPUs (AMD EPYC), summing to 1.9 min.", "r²SCAN+U relaxation (20 atoms, 54 k-points, spin-polarised, 6 steps): 23 s on 4 vCPUs (Intel Xeon 6975P-C).", "r²SCAN+U relaxation (20 atoms, 200 k-points, spin-polarised, 5 steps): 4 s on one H100 GPU.", "r²SCAN+U single point with band energies (20 atoms, 200 k-points, bands at 101 k-points, spin-polarised): 31 s on 16 vCPUs (Intel Xeon).", "r²SCAN+U single point with band energies (20 atoms, 200 k-points, bands at 65 k-points, spin-polarised): 3 s on one H100 GPU.", "Together these used 55 vCPU-minutes and 8 s of an H100."]}}